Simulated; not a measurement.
{"material": "Pm-3m YbIn(111) on P6₃/mmc Nb₂AlC(0001)", "family": "joints between two conductors", "design": {"substrate": "Nb2AlC", "film": "YbIn", "fit": 1}, "method": "One abrupt interface between two stoichiometric slabs in vacuum, at 0 K, with the film strained to the substrate. Indices are on the axes of each space group's standard setting. Each crystal was relaxed beforehand in r²SCAN+rVV10 in VASP. The learned potential PET-MAD ranked its faces and endings, and with D3 chose the arrangement, and but for magnetic metals and some other magnets set the film's thinning and inner displacements and each slab's far face, which DFT holds as they are. r²SCAN+rVV10 in our DFT code (PAW, 480 eV, dipole correction) relaxed up to 6 Å on each side of the interface, and the same atoms of each slab alone, for up to three pairs of endings. The values are those of the pair with the highest work of separation less the cost of its two cuts, which is the potential's less what the bare slabs gain in DFT.", "check_against_measurements": {"summary": "The works were compared with published values for 30 pairs. The 6 pairs of solid elements, whose values rest on estimated surface energies, were 0.27 J/m² off (root mean square), but the 24 of a metal on a carbide, nitride or boride, mostly measured as liquid drops and then raised by 28% (the median by which the solid metals' calculated surface energies exceed their liquids' measured surface tensions), were 1.3 J/m² too high on average, and their differences hardly beat predicting none (1.15 against 1.26 J/m²). The work functions of 41 faces, nearly all of elements, were 0.31 eV off, and 0.11 eV too low on average. Works between other compounds, and the distance, are unchecked. About a fifth of the library was added after this comparison: most of its magnets, ordered alloys and semimetals, every crystal of over 24 atoms, and those with Pr, Nd or a noble gas.", "properties": {"work of separation": {"bar": "missed, with an error in a change of 1.18 J/m², against a bar of 0.45 and 1.44 for predicting no change", "least_change_taken_as_resolved": "1.45 J/m²"}, "contact potential": {"bar": "missed, with an error in a change of 0.41 eV, against a bar of 0.30 and 0.82 for predicting no change", "least_change_taken_as_resolved": "0.45 eV"}}}, "warnings": ["Nothing tests how far the two crystals would react in time, or whether this interface could be grown. Other faces, endings or oxygen contents can give very different values."], "caution": "Some of these results are doubtful; see the notes after them.", "substrate": {"formula": "Nb2AlC", "space_group": "P6_3/mmc", "lattice_lengths_A": [3.097, 3.097, 13.922], "face": "(0001)", "cells_in_the_ending": 1, "outer_planes_before_relaxing": "Nb, C at 1.3 Å, Nb at 2.5 Å", "on_the_relaxed_bare_face": "each element's outermost atom lies at a depth of 0.0 Å for Nb, 1.2 Å for C and 4.7 Å for Al", "bare_work_function_eV": 4.83}, "film": {"formula": "YbIn", "space_group": "Pm-3m", "lattice_lengths_A": [3.741, 3.741, 3.741], "face": "(111)", "cells_in_the_ending": 1, "outer_planes_before_relaxing": "In, Yb at 1.1 Å, In at 2.2 Å", "on_the_relaxed_bare_face": "each element's outermost atom lies at a depth of 0.0 Å for In and 0.9 Å for Yb", "note": "The lattice lengths are the unstrained crystal's, and the bare levels the strained film's.", "bare_work_function_eV": 4.22}, "fit": "1 cell of YbIn(111) on 3 of Nb₂AlC(0001), with [1-10] along [1-100], in 24.9 Å² and 36 atoms; the film is strained by +1.4% and +1.4% in the plane and −0.2% along its normal", "values": {"work_of_separation_J_per_m2": 3.13, "shortest_distance_across_A": 2.94, "contact_potential_eV": -0.61}, "standard_errors": {}, "definitions": {"work_of_separation_J_per_m2": "The energy to part the interface into two relaxed slabs, with the film still strained.", "shortest_distance_across_A": "The shortest distance between an atom of the substrate and one of the film.", "contact_potential_eV": "The film's work function less the substrate's, on the bare faces that join."}, "search": ["the learned potential PET-MAD, with D3's dispersion, relaxed 32 placings of 4 pairs of endings, and has a work of separation of 3.48 J/m² for this one", "Nb₂AlC ends, before relaxing and in one cell of its face, in Nb, C at 1.3 Å, Nb at 2.5 Å", "YbIn ends, before relaxing and in one cell of its face, in In, Yb at 1.1 Å, In at 2.2 Å", "the potential has no spin, and was given Ca in place of Yb"], "other_endings": ["in the same DFT with YbIn ending in Yb, In at 1.1 Å, Yb at 2.2 Å, which ranks 0.60 J/m² behind: contact potential −2.20 eV and work of separation 2.54 J/m², with a bare work function of 2.63 eV for YbIn and In–Nb nearest across (its joined cell's furthest atom, of In, moved 0.56 Å)", "in the same DFT with Nb₂AlC ending in Al, Nb at 2.2 Å, which ranks 0.84 J/m² behind: contact potential +0.00 eV and work of separation 2.29 J/m², with a bare work function of 4.22 eV for Nb₂AlC and In–Al nearest across (its joined cell's furthest atom, of In, moved 0.16 Å)"], "bonding": "shortest distance across 2.94 Å (In–Nb, the film's atom first); contacts within 1.17 times their covalent radii and 0.7 Å of both atoms' shortest: In–Nb 24.1 per nm² at 2.94–3.07 Å, Yb–Nb 12.0 per nm² at 3.62 Å", "structure": {"cell_A": [[0.0, 5.363, 0.0], [-4.645, -2.682, 0.0], [0.0, 0.0, 40.32]], "symbols": "Al Nb C Nb Al Nb C Nb Al Nb C Nb Al Nb C Nb Al Nb C Nb Al Nb C Nb Yb In Yb In Yb In Yb In Yb In Yb In", "substrate_atoms": 24, "positions_from_the_learned_potential_A": [[-3.09, 1.79, 7.17], [-1.55, 0.89, 9.39], [-3.1, 0.0, 10.62], [-3.1, 1.79, 11.87], [-1.55, 0.89, 14.1], [-3.09, 1.78, 16.35], [-3.09, -0.01, 17.59], [-1.54, 0.89, 18.81], [-4.64, -0.9, 7.17], [-3.1, 3.57, 9.39], [-0.0, 0.0, 10.62], [-0.0, 1.79, 11.87], [-3.1, -1.79, 14.1], [-4.64, -0.9, 16.34], [-0.01, 0.0, 17.59], [-3.1, -1.79, 18.81], [-1.54, 4.47, 7.17], [-0.0, 3.57, 9.39], [-1.55, 2.68, 10.62], [-1.55, 4.47, 11.87], [-0.0, 3.58, 14.1], [-1.55, 4.47, 16.34], [-1.54, 2.69, 17.59], [-4.64, 0.89, 18.81], [-4.64, -0.91, 33.15], [-3.09, 1.77, 32.08], [-1.54, 4.45, 30.97], [-4.64, -0.91, 29.88], [-3.09, 1.77, 28.75], [-1.54, 4.45, 27.63], [-4.64, -0.91, 26.55], [-3.09, 1.78, 25.51], [-1.55, 4.46, 24.35], [-0.01, 1.78, 21.25], [-3.1, 1.78, 22.16], [-1.56, 4.46, 21.17]], "relaxed_positions_A": [[-3.09, 1.79, 7.17], [-1.55, 0.89, 9.39], [-3.1, 0.0, 10.62], [-3.1, 1.79, 11.87], [-1.55, 0.89, 14.1], [-3.1, 1.79, 16.36], [-3.09, -0.01, 17.61], [-1.54, 0.9, 18.83], [-4.64, -0.9, 7.17], [-3.1, 3.57, 9.39], [-0.0, 0.0, 10.62], [0.0, 1.79, 11.87], [-3.1, -1.79, 14.1], [-4.64, -0.9, 16.35], [-0.01, -0.0, 17.61], [-3.11, -1.78, 18.82], [-1.54, 4.47, 7.17], [-0.0, 3.57, 9.39], [-1.55, 2.68, 10.62], [-1.55, 4.47, 11.87], [0.0, 3.58, 14.1], [-1.54, 4.47, 16.35], [-1.55, 2.69, 17.61], [-4.65, 0.88, 18.83], [-4.65, -0.9, 32.94], [-3.09, 1.79, 31.86], [-1.55, 4.47, 30.76], [-4.65, -0.9, 29.67], [-3.1, 1.78, 28.54], [-1.55, 4.47, 27.42], [-4.64, -0.9, 26.34], [-3.1, 1.78, 25.3], [-1.55, 4.46, 24.25], [-0.0, 1.78, 21.33], [-3.1, 1.78, 21.97], [-1.55, 4.47, 21.16]], "largest_force_eV_per_A": 0.026}, "notes_on_the_results": {"warnings": ["The joined cell has rearranged, moving an atom of In in YbIn by 1.8 Å, and another search could end elsewhere.", "The crystals have begun to react or mix, and the values include that. These atoms have lost at least half of their shortest bonds to their own crystal, and are bonded to the other: 1 In of YbIn (from Yb to Nb)."]}, "run_times": ["structure search with the learned potential PET-MAD and D3 (36 atoms): 62 s on 16 vCPUs (AMD EPYC).", "r²SCAN+rVV10 relaxation of a slab in our DFT code, 5 runs (12 to 36 atoms): 145 to 567 s each on 16 vCPUs (Intel Xeon).", "r²SCAN+rVV10 single point of a slab in our DFT code, 5 runs (12 to 36 atoms): 98 to 751 s each on 16 vCPUs (Intel Xeon).", "r²SCAN+rVV10 relaxation of a slab in our DFT code, 2 runs (24 atoms): 37 to 42 s each on 16 vCPUs (Intel Xeon).", "r²SCAN+rVV10 single point of a slab in our DFT code, 2 runs (24 atoms): 26 to 43 s each on 16 vCPUs (Intel Xeon)."]}